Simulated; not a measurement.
{"formula": "LaRhSi", "space_group": "P4/nmm", "property": "relaxed structure and formation energy", "method": {"name": "r²SCAN", "program": "dft", "known_error": "On layered and molecular crystals in our tests, it missed measured formation enthalpies by 0.09 eV per atom on average, and without dispersion forces made volumes 4% too large. Its competing phases and elements may have used any of our builds. Put on one zero, their energies agreed within 0.13 meV per atom in nine of ten, but about one magnetic run in fifty ended in another state."}, "notes": ["A learned potential took the relaxation's first steps, and DFT finished it. No distortion of lower symmetry was looked for, except any that an order of spins or orbitals brings, so the crystal may be unstable against one.", "The hull is built from a list of measured and predicted phases of these elements, in the same method. Most of those were relaxed by a learned potential and then loosely by DFT, which in a few left the potential's cell as it was.", "In our tests the cohesive energies of 22 transition metals missed by 0.4 eV per atom on average, and a compound carries its elements' errors in proportion.", "The formation energy is relative to double hcp La, fcc Rh and diamond Si."], "caution": "Some of these results are doubtful; see the notes after them.", "structure": {"origin_choice": 2, "cell": {"a": 4.076, "c": 7.968}, "sites": [["La", "2c", 0.25, 0.25, 0.3103], ["Rh", "2a", 0.75, 0.25, 0], ["Si", "2c", 0.25, 0.25, 0.8354]], "relaxed_in": "r²SCAN", "before_relaxation": {"source": "a calculated one from the Alexandria database", "space_group": "P4/nmm", "origin_choice": 2, "cell": {"a": 4.117, "c": 7.579}, "sites": [["La", "2c", 0.25, 0.25, 0.3212], ["Rh", "2a", 0.75, 0.25, 0], ["Si", "2c", 0.25, 0.25, 0.8229]]}}, "values": {"formation_energy_eV_per_atom": -1.003, "energy_above_hull_meV_per_atom": 51, "cohesive_energy_eV_per_atom": 5.68, "band_gap_eV": 0.0, "states_at_fermi_level_per_eV_per_atom": 0.16, "unenhanced_sommerfeld_coefficient_mJ_per_K2_per_mol_of_atoms": 0.37, "density_g_per_cm3": 6.77, "volume_Å3_per_atom": 22.06, "magnetic_order": "none", "dimensions_of_bonding": 2, "is_polar": false, "nearest_neighbours_Å": {"Rh–Si": 2.42, "La–Si": 3.11}, "neighbours": {"La": "4 Si at 3.11 Å and 4 Rh at 3.20 Å", "Rh": "4 Si at 2.42 Å, 4 Rh at 2.88 Å and 4 La at 3.20 Å", "Si": "4 Rh at 2.42 Å and 4 La at 3.11 Å"}, "shortest_distances_of_other_pairs_Å": {"Si–Si": 3.9}, "lowest_mixture_of_other_formulas": [{"formula": "La3Rh4Si4", "space_group": "Immm", "share_of_atoms": 0.611, "formation_energy_eV_per_atom": -1.076, "structure_is_by_analogy": true}, {"formula": "La3Rh3Si2", "space_group": "Pnma", "share_of_atoms": 0.222, "formation_energy_eV_per_atom": -0.99, "structure_is_from": "the Materials Project"}, {"formula": "La3RhSi2", "space_group": "Pnma", "share_of_atoms": 0.167, "formation_energy_eV_per_atom": -0.852, "structure_is_from": "Alexandria"}], "energy_above_that_mixture_meV_per_atom": 17}, "measured": ["Measured on LaRhSi (cubic, P213): band gap 0 eV (a metal, no gap)."], "notes_on_the_results": {"notes": ["The states at the Fermi level are averaged over about 0.1 eV. Its bands overlap so little that this average may be what gives it most of them, so they and the Sommerfeld coefficient are only rough.", "The strongest bonds, judged by their lengths, form layers, and the shortest contact between those is La–La at 4.18 Å.", "The crystal lies 51 meV per atom above another structure of this formula, one from the Materials Project in space group P2_13. That structure has a formation energy of −1.054 eV per atom and 21.8 Å³ per atom, and is listed with 12 atoms in its primitive cell. On its own mesh of k-points, that structure's gap is zero in r²SCAN. The Materials Project or the COD lists a sample in that space group.", "No lower state came from starting with parallel or opposed spins.", "It has no gap, as the valence and conduction bands overlap, by at least 0.20 eV.", "Its bands, in r²SCAN, touch or overlap only slightly, and that functional can close a real gap."]}, "run_times": {"relaxation_and_ground_state": ["The learned potential PET-MAD, first guess at the structure, which DFT may not use (6 atoms): 13 s on 4 vCPUs (Intel Xeon).", "r²SCAN single point, 11 runs: from 9 s (6 atoms, 216 k-points, light settings) to 48 s (12 atoms, 144 k-points, spin-polarised, light settings) on 4 vCPUs (Intel Xeon), summing to 3.5 min.", "r²SCAN single point (12 atoms, 108 k-points, spin-polarised, light settings): 25 s on 16 vCPUs (Intel Xeon).", "r²SCAN relaxation, 2 runs (6 atoms, 294 k-points, spin-polarised): 22 s (10 steps) and 24 s (9 steps) on 16 vCPUs (Intel Xeon).", "r²SCAN relaxation (6 atoms, 294 k-points, 2 steps): 17 s on 4 vCPUs (Intel Xeon).", "r²SCAN single point with band energies, 3 runs (6 atoms, 384 k-points): from 12 s (bands at 35 k-points) to 13 s (bands at 7 k-points) on 4 vCPUs (Intel Xeon), summing to 38 s.", "r²SCAN single point with band energies (6 atoms, 384 k-points, bands at 514 k-points): 27 s on 16 vCPUs (Intel Xeon).", "Together these used 45 vCPU-minutes."]}}